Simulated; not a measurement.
{"formula": "MgZn7Se8", "space_group": "F-43m", "property": "Seebeck coefficient against doping and temperature", "of": {"carriers": "holes"}, "method": {"name": "Boltzmann equation at a constant relaxation time, on r²SCAN's bands with spin–orbit coupling", "program": "The DFT code and BoltzTraP2 26.3.1"}, "notes": ["BoltzTraP2 interpolated the bands from 38 k-points that symmetry leaves distinct, and misses further points near the edges by about 3 meV.", "Each mass is that of one parabolic band with as many holes and the same conductivity or Seebeck coefficient.", "While one sign of carrier conducts, the coefficient depends on how the relaxation time changes with energy, and not on its length. The second set of values has scattering in proportion to the density of states, which in doped crystals missed measurements by more, nearly always falling short, and sometimes had the wrong sign.", "Doping only moves the Fermi level in the static crystal's bands, which is crude at 10²¹ per cm³. Phonon drag and polarons are left out, and whether the crystal can be so doped or so heated isn't calculated.", "The remaining notes are on the crystal's structure and ground state.", "The gap in r²SCAN is typically 20 to 30% too narrow, by our tests."], "caution": "Some of these results are doubtful; see the notes after them.", "structure": {"cell": {"a": 11.402}, "sites": [["Mg", "4a", 0, 0, 0], ["Zn", "4b", 0.5, 0.5, 0.5], ["Zn", "24g", 0, 0.25, 0.25], ["Se", "16e", 0.128, 0.128, 0.128], ["Se", "16e", 0.6251, 0.6251, 0.6251]], "relaxed_in": "r²SCAN", "starting_structure": "an ordered model of a disordered alloy, made by putting other elements into a structure from the Materials Project or the Crystallography Open Database and relaxing it with the learned potential PET-OMat"}, "values": {"net_doping_per_cm3": [1e+18, 1e+19, 1e+20, 1e+21], "seebeck_coefficient_microvolt_per_K": {"300 K": [511, 315, 140, 49], "600 K": [615, 418, 230, 91], "900 K": [679, 481, 288, 124]}, "seebeck_coefficient_with_scattering_by_density_of_states_microvolt_per_K": {"300 K": [451, 257, 91, 16], "600 K": [546, 349, 163, 40], "900 K": [604, 407, 215, 67]}, "conductivity_over_relaxation_time_1e18_per_ohm_m_s": {"300 K": [0.038, 0.37, 3.6, 30], "600 K": [0.034, 0.34, 3.3, 29], "900 K": [0.031, 0.31, 3.1, 27]}, "fermi_level_below_the_valence_band_top_eV": {"300 K": [-0.09, -0.03, 0.06, 0.25], "600 K": [-0.24, -0.12, 0.02, 0.24], "900 K": [-0.41, -0.23, -0.04, 0.21]}, "conductivity_mass_in_electron_masses": {"300 K": [0.75, 0.75, 0.79, 0.95], "600 K": [0.82, 0.83, 0.85, 0.99], "900 K": [0.9, 0.9, 0.92, 1.0]}, "seebeck_mass_in_electron_masses": {"300 K": [1.1, 1.1, 1.2, 1.7], "600 K": [1.3, 1.3, 1.3, 1.6], "900 K": [1.4, 1.4, 1.4, 1.6]}, "highest_power_factor_over_relaxation_time_1e10_W_per_m_K2_s": {"300 K": 7.3, "600 K": 24, "900 K": 42}, "doping_at_that_power_factor_per_cm3": {"300 K": 9e+20, "600 K": 7e+20, "900 K": 8e+20}, "seebeck_coefficient_at_that_power_factor_microvolt_per_K": {"300 K": 53, "600 K": 108, "900 K": 138}, "with_a_coefficient_of_at_least_100_microvolt_per_K": {"highest_power_factor_over_relaxation_time_1e10_W_per_m_K2_s": {"300 K": 7.1}, "doping_at_that_power_factor_per_cm3": {"300 K": 1e+20}, "seebeck_coefficient_at_that_power_factor_microvolt_per_K": {"300 K": 120}}, "gap_of_these_bands_eV": 1.83}, "ground_state": {"method": "r²SCAN", "program": "dft", "energy_above_hull_meV_per_atom": 9, "magnetic_order": "none"}, "notes_on_the_results": {"notes": ["The bands have a gap of 1.83 eV, against a gap of 1.95 eV without spin–orbit coupling.", "Within 0.3 eV of their top, the valence bands have maxima at Γ (one valley, shared by 2 bands).", "The highest power factor is sought among the dopings of 10¹⁷ to 10²¹ per cm³ that give the coefficient the carriers' own sign, and leave the Fermi level within 0.5 eV of the gap. At 300 K its coefficient is under 100 μV/K in size, so the carriers' own conduction of heat would leave a poor thermoelectric."], "on_the_method": {"known_error": "In our only tests with gaps over 1 eV in r²SCAN, on three oxides and TiCoSb, whose gaps reach 2.2 eV, it fell short of all 14 measured coefficients, typically by a third."}}, "run_times": {"this_property": ["r²SCAN+SOC single point with band energies, 3 runs (16 atoms, 3×3×3 k-mesh): from 19 s (bands at 10 k-points) to 29 s (bands at 32 k-points) on 16 vCPUs (AMD EPYC), summing to 69 s.", "r²SCAN+SOC single point with band energies (16 atoms, 3×3×3 k-mesh, bands at 2 k-points): 23 s on 4 vCPUs (AMD EPYC).", "BoltzTraP2, band interpolation and Boltzmann transport (16 atoms, 30 bands, 38 irreducible k-points): 10 s on 4 vCPUs (AMD EPYC).", "BoltzTraP2, band interpolation and search for valleys (16 atoms, 30 bands, 38 irreducible k-points): 7 s on 4 vCPUs (AMD EPYC).", "Together these used 21 vCPU-minutes."]}}